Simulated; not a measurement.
{"formula": "Rb2PuZrTe4", "space_group": "P2/m", "property": "Bader charges", "method": {"name": "r²SCAN+rVV10, with Bader's analysis of the density", "program": "our DFT code", "known_error": "In our tests on over 100 crystals, our DFT code's and VASP's mean charges of an element differed by 0.01 e in the median, and by about 0.3 e at most, in perchlorates, where our DFT code's match a calculation with all the electrons."}, "notes": ["A Bader charge is not an oxidation state: in a salt it's usually smaller, and in an alloy it also counts how the atoms share the space.", "Our own script averages the atoms' charges, and gives any maximum of the density on a bond between two like atoms of a non-metal or metalloid to those atoms.", "Electrons between the atoms, as in an electride, count as an atom's unless the density has a maximum there.", "The values leave out spin–orbit coupling.", "The remaining notes are on the crystal's structure and ground state.", "A partly filled 5f shell has several states in r²SCAN, and a calculation can end in one that is up to 0.1 eV per atom above the lowest, with another gap and another ranking of the magnetic orders. In our tests, r²SCAN's volumes for metals with moments on plutonium ran from 6% too small to 10% too large.", "The ground state's moments on plutonium are the spins alone, without the orbital moments that spin–orbit coupling brings. The real moments on plutonium, and their order, may be quite different, and in many such metals they vanish.", "DFT can miss strong correlation in the 5f bands of plutonium, so the real states at the Fermi level may be quite different.", "r²SCAN+rVV10 can give a metal moments that are too large, or that the real one lacks, and can choose the wrong order."], "caution": "The crystal's structure or ground state is in some doubt; see the notes after the results.", "structure": {"cell": {"a": 7.624, "b": 4.386, "c": 8.874, "beta": 106.39}, "sites": [["Rb", "1a", 0, 0, 0], ["Rb", "1e", 0.5, 0.5, 0], ["Pu", "1f", 0, 0.5, 0.5], ["Zr", "1g", 0.5, 0, 0.5], ["Te", "2m", 0.2517, 0, 0.7047], ["Te", "2n", 0.2827, 0.5, 0.3027]], "relaxed_in": "r²SCAN+rVV10", "starting_structure": "a calculated one from the Alexandria database"}, "values": {"mean_charges_e": {"Rb": 0.77, "Pu": 1.51, "Zr": 1.73, "Te": -1.19}, "mean_basin_volumes_Å3": {"Rb": 29.4, "Pu": 23.4, "Zr": 16.8, "Te": 46.4}}, "ground_state": {"method": "r²SCAN+rVV10", "program": "our DFT code", "energy_above_hull_meV_per_atom": 24, "magnetic_order": "ferromagnetic", "kind_of_order_is_decided_in_this_method": false}, "notes_on_the_results": {"notes": ["The remaining notes are on the crystal's structure and ground state.", "The magnetic order is undecided, since the lowest states are too close to rank with confidence."]}, "run_times": {"this_property": ["Our DFT code, r²SCAN+rVV10 single point with Bader charges (8 atoms, 320 k-points, spin-polarised): 81 s on 16 vCPUs (Intel Xeon)."]}}